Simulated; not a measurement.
{"formula": "Al2TeO6", "space_group": "P4_2/mnm", "property": "quasiparticle band gap", "method": {"name": "G₀W₀ from r²SCAN, without phonons or spin–orbit coupling, but for the values that name the coupling", "program": "dft", "known_error": "In our tests on 25 oxides such as SnO₂, CaO and LaAlO₃, G₀W₀ from r²SCAN missed 12 measured band gaps by 0.4 eV on average, either way, and lay 0.3 above 13 edges of absorption."}, "notes": ["For the gap with spin–orbit coupling, each band edge is moved as the coupling moves it in r²SCAN.", "Excitons absorb light below this gap: by some tens of meV in a covalent semiconductor, by up to several tenths of an eV in an oxide, and by 1 to 4 eV where molecular ions or separate groups, such as NO₂⁻ or VO₄³⁻, hold them.", "The DFT code gives the quasiparticle levels, and our own scripts extrapolate them in plane waves and k-points and interpolate them onto a denser mesh of k-points."], "structure": {"cell": {"a": 4.455, "c": 8.724}, "sites": [["Al", "4e", 0, 0, 0.335], ["Te", "2a", 0, 0, 0], ["O", "4f", 0.3066, 0.3066, 0], ["O", "8j", 0.3038, 0.3038, 0.332]], "relaxed_in": "r²SCAN", "starting_structure": "a guess, made by putting other elements into another crystal's structure, and relaxing or resizing it with learned potentials"}, "values": {"band_gap_eV": 5.3, "gap_type": "direct", "valence_top_at": "Γ", "conduction_bottom_at": "Γ", "least_direct_gap_eV": 5.3, "numerical_error_eV": 0.07, "quasiparticle_weight_at_valence_top": 0.8, "quasiparticle_weight_at_conduction_bottom": 0.84, "gap_between_the_same_states_in_r²SCAN_eV": 3.06, "gap_between_the_same_states_with_bare_exchange_eV": 13.3, "band_gap_with_spin_orbit_eV": 5.31, "least_direct_gap_with_spin_orbit_eV": 5.31}, "ground_state": {"method": "r²SCAN", "program": "dft", "energy_above_hull_meV_per_atom": 0, "band_gap_eV": 3.06, "band_gap_with_spin_orbit_eV": 3.07, "magnetic_order": "none"}, "notes_on_the_results": {"notes": ["On 75 k-points, with the screening and the empty bands cut off at 100 eV, G₀W₀'s gap is an unconverged 5.09 eV. Extrapolating the mesh, from 32 and 75 points, changes that by −0.01 eV. Extrapolating the basis, by runs with harder PAW files and cutoffs of up to 260 eV on a coarser mesh, and by a remainder that is fitted to higher cutoffs in small cells, changes it by +0.22 eV. The numerical error is about ±0.07 eV, mostly from the basis.", "Spin–orbit coupling changes r²SCAN's gap by under 0.02 eV."]}, "run_times": {"this_property": ["G₀W₀@r²SCAN quasiparticle energies with their ground state, 5 runs (18 atoms): from 8 s (4 k-points, 451 bands, 100 eV screening cutoff) to 87 s (4 k-points, 1,722 bands, 260 eV screening cutoff) on 4 vCPUs, summing to 2.9 min.", "G₀W₀@r²SCAN quasiparticle energies with their ground state (18 atoms, 75 k-points, 451 bands, 100 eV screening cutoff): 15 s on 16 vCPUs (AMD EPYC).", "r²SCAN single point with band energies (18 atoms, 75 k-points, bands at 15 k-points): 11 s on 4 vCPUs (Intel Xeon).", "r²SCAN+SOC single point with band energies (18 atoms, 75 k-points, with a search for the band edges over many further k-points): 8 s on 16 vCPUs (AMD EPYC).", "Together these used 18 vCPU-minutes."]}}